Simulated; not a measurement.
{"formula": "Ti5Ta2Co2Zn", "space_group": "P4/mbm", "property": "plasma frequency and Fermi velocity", "method": {"name": "r²SCAN", "program": "The DFT code and BoltzTraP2 26.3.1", "known_error": "In our tests on 28 metals, its plasma frequencies missed the measured ones by 13% in the median and were mostly too high, most of all in the magnets Fe and FeSn, at 1.7 and 2.6 times the measured."}, "notes": ["BoltzTraP2 interpolated the bands from 200 irreducible k-points. The sums over the Fermi surface are at 300 K, without spin–orbit coupling. The plasma frequency is Drude's, unscreened. All electrons are taken to have one mean free path λ, which isn't calculated. Correlations that make electrons heavier are left out.", "The remaining notes are on the crystal's structure and ground state.", "r²SCAN puts the magnetic metals Cr, Fe and Co too low in energy beside many of their compounds, so one that has been made can seem unstable, most of all where that element is among its competing phases."], "values": {"plasma_frequency_eV": 3.0, "rms_fermi_velocity_1e5_m_per_s": 2.76, "resistivity_times_mean_free_path_1e-16_ohm_m2": 16.8, "lowest_plasma_frequency_eV": 1.46, "highest_plasma_frequency_eV": 4.78, "resistivity_times_mean_free_path_along_best_axis_1e-16_ohm_m2": 7.18, "resistivity_times_mean_free_path_along_worst_axis_1e-16_ohm_m2": 50.7}, "structure": {"cell": {"a": 10.165, "c": 3.024}, "sites": [["Ti", "2c", 0, 0.5, 0.5], ["Ti", "8j", 0.063, 0.2065, 0.5], ["Ta", "4g", 0.175, 0.675, 0], ["Co", "4g", 0.3717, 0.8717, 0], ["Zn", "2a", 0, 0, 0]], "relaxed_in": "r²SCAN", "starting_structure": "a calculated one from the Alexandria database"}, "ground_state": {"method": "r²SCAN", "program": "dft", "energy_above_hull_meV_per_atom": 102, "magnetic_order": "none"}, "notes_on_the_results": {"notes": ["The plasma frequency is 1.46 eV in the ab plane and 4.78 along c, with a root mean square of 3.00. On their own k-mesh, these sums have 0.71 states per eV and atom at the Fermi level.", "The resistivity times λ is 50.7 × 10⁻¹⁶ Ω m² in the ab plane and 7.18 along c, with a harmonic mean of 16.8."]}, "run_times": {"this_property": ["r²SCAN single point with band energies, 5 runs (20 atoms, 144 k-points): from 18 s (bands at 42 k-points) to 90 s (bands at 320 k-points) on 16 vCPUs (Intel Xeon), summing to 3.5 min.", "BoltzTraP2, band interpolation and Boltzmann transport, 3 runs (20 atoms, 17 bands): from 5 s (200 irreducible k-points) to 7 s (84 irreducible k-points) on 4 vCPUs (Intel Xeon), summing to 18 s.", "Together these used 56 vCPU-minutes."]}}